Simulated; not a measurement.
{"formula": "NdPdSb2", "space_group": "P4/nmm", "property": "optical response and colour of a metal", "method": {"name": "r²SCAN", "program": "our DFT code", "known_error": "In our tests on 21 metals, its reflectance near 633 nm missed the measured one by 4 percentage points in the median, but by 19 to 28 in copper, TiN and AuAl₂, and in an earlier test by 38 in VN."}, "notes": ["The spectrum is that of independent particles, without local fields or spin–orbit coupling. The free electrons' damping isn't calculated, but taken as 0.1 eV. The transitions between bands are smeared by 0.1 eV, and their lifetimes, which would smooth peaks and dips, are left out.", "A reflectance is a flat surface's at normal incidence, and the colour is that of its mirror reflection in daylight. They and ε are means over polarisations. The film is free-standing and has that mean ε, and the sunlight is AM1.5G. The sphere is far smaller than the wavelength, and a value for a range is a mean over photon energy. The dip is the lowest clear local minimum from 390 to 750 nm, and its place is only rough.", "The 4f electrons of Nd are held in the core, so every transition from or to them is missing.", "The lowest plasmon is taken as the first energy at which ε₁ rises through zero with an ε₂ under 2, or under 5 if that zero is sharp. The strongest peak of energy loss can lie far higher. Over 8 eV ε₁ often grazes zero, so the plasmon can be many eV wide, and another zero could have counted. Its energy hasn't been tested against measurement.", "The remaining notes are on the crystal's structure and ground state.", "Nd is calculated as trivalent, with its 4f electrons held in the core, so their moment and levels are left out. Its PAW file is pslibrary's, regenerated with an added f projector that was set by agreement with VASP.", "The ground state's values with spin–orbit coupling are our DFT code's without it, plus the changes that VASP finds in r²SCAN, since our DFT code can't add it with our PAW files that hold 4f electrons in the core."], "structure": {"origin_choice": 2, "cell": {"a": 4.476, "c": 9.943}, "sites": [["Nd", "2c", 0.25, 0.25, 0.2495], ["Pd", "2a", 0.75, 0.25, 0], ["Sb", "2b", 0.75, 0.25, 0.5], ["Sb", "2c", 0.25, 0.25, 0.8507]], "relaxed_in": "r²SCAN", "starting_structure": "a calculated one from the Materials Project"}, "values": {"unscreened_plasma_energy_of_free_electrons_eV": 4.06, "least_unscreened_plasma_energy_over_polarisations_eV": 2.38, "polarisation_of_plasmon_and_onset": "across c", "lowest_plasmon_eV": 15.28, "interband_onset_eV": null, "reflectance_percent": {"450 nm": 46, "550 nm": 42, "633 nm": 53, "650 nm": 56}, "permittivity_at_633_nm": {"ε1": -3.5, "ε2": 10}, "dip_in_reflectance": {"wavelength_nm": 530, "reflectance_percent": 41}, "interband_ε2": {"0.5 eV": 94, "0.75 eV": 47, "1 eV": 34, "1.25 eV": 24, "1.5 eV": 15, "2 eV": 9.8, "3 eV": 12, "5 eV": 7.7}, "plasmonic_quality_−ε1/ε2_at_633_nm": 0.34, "colour_CIELAB": {"L*": 72, "a*": 8, "b*": -2, "C*": 8}, "sunlight_absorbed_by_an_opaque_piece_percent": 40, "daylight_through_a_10_nm_film_percent": 39, "width_of_hyperbolic_range_eV": 0.0, "absorption_of_a_small_sphere_in_water_um2_per_um3": {"400 to 700 nm": 20, "700 to 1350 nm": 5.5}, "mean_interband_ε2_from_800_to_2500_nm": 37}, "ground_state": {"method": "r²SCAN", "program": "our DFT code", "energy_above_hull_meV_per_atom": 18, "magnetic_order_without_4f_moments": "none"}, "notes_on_the_results": {"notes": ["The free electrons' plasma energy is 4.06 eV (4.7 across c and 2.4 along c). The plasmon is given for light polarised across c, where the crystal conducts best. That polarisation's ε₁ first rises through zero at 2.25 eV, but with an ε₂ of 9.8 that is too damped to count as a plasmon. The lowest zero that is sharp, or has little loss, is the plasmon at 15.28 eV.", "Up to 8 eV, the mean ε₂ of the transitions between bands has a local peak of 14 at 2.8 eV. For light polarised across c, the ε₂ of the transitions between bands is already over 1 at 0.3 eV, the lowest energy that is looked at, so no onset is given. A clear window, in which it stays under 1 just above the plasmon, is looked for only where the plasmon lies under 5 eV.", "At 633 nm, by axis, ε is −5.7 + 8.9i across c and 0.94 + 13i along c. Depending on the polarisation, it reflects 57% across c and 45% along c, a contrast of 13 points by the unrounded values.", "Between 0.5 and 5 eV, a small sphere of it in water absorbs with its most prominent peak at 2.08 eV, where its cross-section for each volume is 22 μm² per μm³ and ε is −2.9 + 8.9i for the polarisation that absorbs most. By 5 eV that cross-section has risen further, to 60. The sphere's plasmon needs ε₁ near −3.5 and a small ε₂.", "From 2.73 eV to 4.51 eV, ε₁ is negative for one polarisation and positive for another, and that is the widest of several such stretches. But to count as hyperbolic it has to be larger in size than ε₂ in both, and no such range is 0.05 eV wide. Within that stretch it comes nearest at 3.90 eV, where ε is −2.7 + 7.6i across c and 3.1 + 8.8i along c."]}, "run_times": {"this_property": ["Our DFT code, r²SCAN single point with independent-particle optics (8 atoms, 294 k-points, 76 empty bands): 27 min on 4 vCPUs (AMD EPYC)."]}}